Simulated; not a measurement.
{"film": "amorphous In–Ga oxide (In:Ga = 1:1)", "atoms_in_a_cell": {"In": 36, "Ga": 36, "O": 108}, "method": "Plane-wave PAW calculations in our DFT code, on periodic amorphous cells of about 72 metal atoms, which a learned potential quenched and r²SCAN relaxed. The other methods are single points there, and the nuclei are at rest. DD-PBE0 has 1/ε∞ of exact exchange, and HISS is a double range-separated hybrid. DD-RSH-CAM has Thomas and Fermi's range here, counting the d shells, which isn't fitted to ε(q) as the published method's is. In the gaps that share is 0.275 and that range 1.28 Å⁻¹, while for ε∞ DD-PBE0's share is 1.11 over r²SCAN's ε∞ of the cell. The structures are from the one k-point (¼, ¼, ¼), and the levels and masses from a 2×2×2 mesh that includes Γ. Permittivities are by perturbation theory, with the field on a shifted 2×2×2 mesh. The middle of the smooth cutoff is at 540 eV, or 510 in the hybrids and 570 in TASK, and the ageing's trials were at 330.", "film's_making": "The film is modelled by 8 cubic, periodic and stoichiometric cells of 180 atoms, with no surface and no hydrogen of their own. A learned potential cooled each from a melt, at 10 K/ps from 1,900 to 700 K, at no pressure. r²SCAN relaxed the cells to zero pressure, though a cube keeps a shear stress of about 1 GPa, and aged them: it put a vacancy (neutral, and +2) or a proton at each O, or a hydride beside each metal atom, relaxed, undid that and relaxed again, and kept any form that was over 0.04 eV lower with no O–O or metal–metal bond. A wider search can still find lower ones. A sputtered or ALD film isn't made so, and its structure may differ.", "definitions": "The gap is from the highest filled level to the lowest empty one. The former is a localised tail state, so it isn't a Tauc gap. An edge's zero is the electrostatic potential within 0.5 Å of the O nuclei, less the free atom's, as a mean. It depends on the PAW datasets, so only changes between films in one method mean anything. Those aren't band offsets, since the zero moves with O's neighbours, as a core level does. The mass is the mean of three at the conduction band's minimum, with no carriers. The ions' part is harmonic and at fixed strain, and one soft mode can raise it greatly, so a film's is its cells' median. A metal atom is bonded to each O within 2.65 Å for In, 2.4 for Ga and 2.5 for Zn. The number of atoms that a state is spread over is the inverse of the sum of their shares' squares. Bragg strength is the mean of the three largest |⟨exp(ik·r)⟩|², and crystal-like atoms are counted by Steinhardt's q₆, each for the more ordered of the cations and the anions. A cell that passed 0.35 or 25% was dropped.", "known_errors": "In one cell of InGaZnO₄, Γ alone gave gaps within 0.05 eV (1.1%) of this mesh's in r²SCAN, TASK, HSE06, PBE0, DD-RSH-CAM and G₀W₀, and finer meshes raised r²SCAN's ε∞ by 0.4%. G₀W₀'s gap there, at Γ, was 21% wider from HSE06 than from r²SCAN. Before any ageing, eight cells of InGaZnO₄ that were three times as large had mean gaps at Γ 11 ± 4% narrower in r²SCAN and 7 ± 2% in HSE06 than eight of this size (with standard errors). So the gap isn't converged in size, probably since a larger cell holds a deeper tail state. In r²SCAN those cells were 1.3 ± 0.8% denser, and their mean bonds 0.1 to 0.2% longer. For ten cells drawn at random across the films, r²SCAN in VASP (at 600 eV, with its own PAW datasets) gave gaps at Γ 1.2 to 2.7% narrower than our DFT code's, and pressures of 0.8 to 1.1 GPa, which our DFT code's stiffnesses turn into 0.8 to 1.2% more volume. With harder datasets, at 750 eV and Γ alone, one of them had −0.6 GPa.", "lab_check": "Against measured films, r²SCAN's densities of InGaZnO₄, In₂O₃ and Ga₂O₃ were 2.3% off and the peaks of six bond lengths 0.9% (root mean squares), within our bars of 5 and 2%. Ten measured gaps, of eight compositions from In:Ga:Zn 1:0:1 to Ga₂O₃, were compared with the nearest of ours. On average HSE06's were 21% too narrow, which misses our bar of 15%, r²SCAN's 56%, TASK's 25% and those of G₀W₀ on r²SCAN 6%, while HISS's were 8% too wide, DD-PBE0's 9% and DD-RSH-CAM's 34%. A measured gap is an extrapolated onset, which leaves out the tail states that set these. HSE06's changes with composition were off by 18% of the measured changes (0.14 eV), within our bar of 50%. With no bar set, for InGaZnO₄ and Ga₂O₃ the root of DD-PBE0's ε∞ was 3 to 5% under the refractive index at 620 to 980 nm, and that ε∞ with the ions' part was 1 and 10% over the static permittivity. The masses and edges weren't checked.", "cell": 1, "structure_in_r²SCAN": {"cube's_side_Å": 13.1439, "positions_Å": ["In 2.695 7.092 3.306", "In 5.388 11.826 11.909", "In 8.427 8.197 3.275", "In 0.259 10.479 3.165", "In 6.125 11.645 3.075", "In 1.317 3.191 6.867", "In 12.243 7.184 2.854", "In 9.385 12.041 3.591", "In 8.042 10.171 0.831", "In 10.560 5.563 8.286", "In 1.843 8.090 11.324", "In 2.716 10.744 0.435", "In 2.167 11.695 10.043", "In 5.882 9.393 8.701", "In 11.392 8.222 10.637", "In 6.890 10.184 5.864", "In 11.275 4.213 1.161", "In 0.914 2.404 1.376", "In 3.823 11.789 6.479", "In 10.965 3.007 6.473", "In 9.312 4.769 11.646", "In 10.389 7.425 0.155", "In 5.758 4.683 11.031", "In 7.878 7.045 10.064", "In 7.396 6.378 0.652", "In 6.988 1.706 10.966", "In 3.757 0.836 1.817", "In 11.617 11.769 9.332", "In 5.248 8.557 1.993", "In 2.593 3.894 11.483", "In 10.590 9.437 4.961", "In 1.281 0.220 4.433", "In 0.177 4.286 3.909", "In 5.327 4.346 8.007", "In 7.511 6.810 6.320", "In 1.427 9.142 5.650", "Ga 0.575 5.869 9.424", "Ga 10.179 5.510 4.580", "Ga 1.052 0.269 7.726", "Ga 8.502 10.729 10.418", "Ga 7.027 0.359 5.881", "Ga 9.218 8.962 8.012", "Ga 11.986 12.963 1.843", "Ga 12.280 8.533 7.897", "Ga 6.078 2.126 3.338", "Ga 3.349 3.878 3.812", "Ga 12.751 9.950 0.407", "Ga 8.200 3.231 1.087", "Ga 12.882 0.329 11.909", "Ga 4.040 6.623 9.449", "Ga 4.070 1.792 6.068", "Ga 12.725 2.841 9.674", "Ga 5.974 5.546 3.642", "Ga 10.438 11.890 12.575", "Ga 5.269 3.501 0.529", "Ga 8.001 0.390 0.630", "Ga 6.454 12.417 8.652", "Ga 2.432 5.812 6.670", "Ga 3.577 10.254 3.852", "Ga 2.951 0.806 11.910", "Ga 9.351 0.576 8.500", "Ga 5.308 8.813 11.935", "Ga 2.352 8.864 8.431", "Ga 11.455 12.910 6.012", "Ga 3.976 1.179 9.143", "Ga 3.753 6.572 13.115", "Ga 10.602 2.138 3.455", "Ga 10.115 1.921 11.642", "Ga 8.195 3.487 8.467", "Ga 4.622 7.559 5.715", "Ga 0.228 5.722 12.705", "Ga 7.901 3.690 5.124", "O 3.902 12.725 10.626", "O 5.803 0.824 9.355", "O 1.983 9.250 3.622", "O 9.604 10.024 3.156", "O 8.668 8.164 1.059", "O 9.898 6.845 11.242", "O 0.806 6.377 3.686", "O 12.862 3.244 5.608", "O 1.768 9.719 9.923", "O 1.088 5.153 7.719", "O 6.552 8.628 10.534", "O 2.575 11.675 4.698", "O 4.095 8.408 8.852", "O 2.425 4.394 5.458", "O 5.308 0.355 3.104", "O 10.403 7.454 3.964", "O 11.031 0.075 7.824", "O 9.532 12.011 9.583", "O 3.776 12.788 0.135", "O 7.315 1.728 1.718", "O 1.895 0.911 2.592", "O 2.755 7.330 5.657", "O 1.434 12.880 11.671", "O 11.483 5.209 3.253", "O 11.406 9.091 12.516", "O 2.501 2.289 13.036", "O 9.227 2.302 7.542", "O 0.450 12.219 8.976", "O 1.223 9.358 12.771", "O 5.102 10.826 4.862", "O 8.700 7.129 8.039", "O 9.725 3.490 4.649", "O 10.444 11.534 5.359", "O 4.097 2.613 7.741", "O 6.743 11.305 10.129", "O 5.906 8.409 6.717", "O 3.014 2.029 10.465", "O 11.859 11.991 11.432", "O 9.694 0.462 12.830", "O 4.537 2.691 4.569", "O 9.274 9.084 9.873", "O 4.652 2.713 2.020", "O 5.739 6.129 5.386", "O 5.441 11.197 7.705", "O 9.024 4.834 9.480", "O 2.900 13.004 8.138", "O 5.669 7.526 0.181", "O 8.386 2.844 12.356", "O 8.277 8.668 5.331", "O 12.685 9.485 4.889", "O 8.350 5.704 4.778", "O 5.505 2.769 12.000", "O 0.656 4.228 10.413", "O 6.772 3.906 3.641", "O 11.998 9.684 9.292", "O 7.794 10.038 7.772", "O 0.077 4.073 0.359", "O 6.002 6.109 9.309", "O 10.783 5.246 6.309", "O 12.092 6.392 0.793", "O 11.974 1.530 10.790", "O 6.754 6.921 2.664", "O 6.660 3.368 9.501", "O 3.343 7.664 1.399", "O 10.353 0.435 2.600", "O 3.932 10.184 11.939", "O 10.880 1.284 5.181", "O 7.788 13.094 7.541", "O 6.800 4.421 1.032", "O 2.247 1.418 5.939", "O 0.167 12.875 6.184", "O 7.529 12.018 4.789", "O 7.951 12.076 1.796", "O 6.250 10.175 12.966", "O 3.886 4.800 10.056", "O 0.689 1.960 8.405", "O 13.069 6.846 11.197", "O 8.990 1.576 10.108", "O 0.904 11.213 1.307", "O 9.764 3.078 1.960", "O 1.844 3.712 2.810", "O 12.434 9.025 2.014", "O 11.601 3.706 8.507", "O 10.729 8.845 6.983", "O 5.176 0.330 6.235", "O 6.874 9.704 2.654", "O 2.039 5.920 12.485", "O 9.418 5.523 0.584", "O 7.276 4.243 6.922", "O 3.941 7.478 11.435", "O 12.299 2.689 2.734", "O 11.401 11.424 0.929", "O 4.034 5.931 7.552", "O 10.899 3.564 12.114", "O 12.713 0.897 0.521", "O 9.013 10.812 12.219", "O 4.191 10.580 2.114", "O 4.142 5.452 3.229", "O 12.755 12.448 3.457", "O 4.412 8.374 3.983", "O 6.839 0.123 12.363", "O 7.319 1.819 4.865", "O 2.732 10.045 6.992", "O 4.384 4.885 12.828", "O 12.038 6.892 8.854", "O 7.406 5.785 11.717", "O 0.824 8.256 7.401", "O 2.056 7.022 9.465"], "greatest_shear_stress_from_being_held_cubic_GPa": 0.8}, "network_in_r²SCAN": {"percent_of_atoms_by_their_number_of_bonds": {"In": {"4": 3, "5": 36, "6": 56, "7": 6}, "Ga": {"4": 58, "5": 36, "6": 6}, "O": {"3": 63, "4": 37}}, "bonds'_quartiles_Å": {"In–O": [2.106, 2.16, 2.238], "Ga–O": [1.85, 1.882, 1.939]}, "percent_of_linked_polyhedra_that_share": {"a corner": 77, "an edge": 22, "a face": 1}, "radius_of_a_cell's_widest_void_to_the_nuclei_Å": 2.5, "Bragg_strength": 0.15, "percent_of_crystal-like_atoms": 0, "mean_Bader_charges_e": {"In": 1.95, "Ga": 1.96, "O": -1.3}}, "edge_states_in_HSE06": {"highest_filled": {"atoms_that_it_is_spread_over": 5, "percent_on": {"In": 3, "Ga": 2, "O": 95}}, "lowest_empty": {"atoms_that_it_is_spread_over": 161, "percent_on": {"In": 30, "Ga": 17, "O": 53}}}, "warnings_on_these_values": ["permittivities: soft_polar_mode"], "values": {"gap, in eV": {"r²SCAN": 1.6, "TASK": 2.6, "HSE06": 2.64, "HISS": 3.61, "DD-PBE0": 3.58, "DD-RSH-CAM": 4.29, "G₀W₀ on r²SCAN": 3.01}, "valence edge against a reference at the O atoms, in eV": {"r²SCAN": -10.37, "TASK": -10.91, "HSE06": -11.12, "HISS": -12.18, "DD-PBE0": -11.71, "DD-RSH-CAM": -12.44}, "conduction edge against a reference at the O atoms, in eV": {"r²SCAN": -8.77, "TASK": -8.31, "HSE06": -8.48, "HISS": -8.56, "DD-PBE0": -8.14, "DD-RSH-CAM": -8.15}, "electron's effective mass, in m₀": {"r²SCAN": 0.234, "TASK": 0.286, "HSE06": 0.254}, "optical permittivity ε∞": {"r²SCAN": 4.04, "DD-PBE0": 3.69}, "ions' part of the static permittivity": {"r²SCAN": 9.1}, "density, in g/cm³": {"r²SCAN": 6.12}, "mean In–O bond, in Å": {"r²SCAN": 2.185}, "mean Ga–O bond, in Å": {"r²SCAN": 1.907}, "mean number of bonds of In": {"r²SCAN": 5.64}, "mean number of bonds of Ga": {"r²SCAN": 4.47}, "mean number of bonds of O": {"r²SCAN": 3.37}}, "ageing_in_r²SCAN": {"trials": 761, "of_which_lowered_the_cell": 4, "lower_forms_taken": 4, "each_cell's_fall_in_energy_eV": [0.37], "like_trials_afterwards_at_random_sites": 24, "falls_of_over_0.04_eV_in_those": []}, "note_on_the_runs": "A run of the ageing, or of its test, holds dozens to hundreds of relaxations, of which only the longest gives the steps and atoms below. A figure in a warning there is one run's.", "run_times": ["anneals by molecular dynamics, and relaxations with a learned potential, and not DFT, 7 runs (180 atoms): 117 to 1,114 s each on one shared H100.", "r²SCAN relaxation of the atoms and the volume, in our DFT code, 2 runs (180 atoms): 10 to 12 s each on one H200.", "r²SCAN relaxations that age the cell, in our DFT code, 3 runs (179 to 181 atoms): 574 to 1,220 s each on one H200.", "r²SCAN relaxation of the atoms and the volume, in our DFT code (180 atoms): 45 s on 16 vCPUs (AMD EPYC).", "permittivities by perturbation theory, in r²SCAN and then DD-PBE0, in our DFT code (180 atoms): 202 s on one H200.", "single points in r²SCAN, TASK, HSE06, HISS, DD-PBE0, DD-RSH-CAM, with the search for lower states, in our DFT code (180 atoms): 218 s on one H200.", "G₀W₀ on r²SCAN, in our DFT code (180 atoms): 41 s on one H200.", "effective masses by perturbation theory, in r²SCAN, TASK and HSE06, in our DFT code (180 atoms): 23 s on one H200.", "r²SCAN relaxations that test the cell's ageing, in our DFT code (179 atoms): 93 s on one H200."]}